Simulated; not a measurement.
{"material": "amorphous Sb₃₁Ge₅Te₄₁S₂₃", "family": "selector and phase-change alloys", "design": {"base": "Te", "second": "Sb", "second_percent": 31, "third": "S", "third_percent": 23, "fourth": "Ge", "fourth_percent": 5}, "nominal_atomic_percent": {"Ge": 5.0, "S": 23.0, "Sb": 31.0, "Te": 41.0}, "method": "One cell of this glass, which learned potentials quenched from the melt and DFT then relaxed. One cell's values scatter about the glass's. The melts were cooled under a load, which was chosen to bring six trial glasses near their measured densities. So fast a quench leaves more disorder than a real glass has, and the composition may really crystallise or unmix. VASP then calculated the cells in r²SCAN+rVV10 at one k-point, without spin. A cell counts as relaxed if no force is over 0.15 eV/Å. A learned potential proposes how the ions follow a strain or a field, and directions in which it slides are pinned. That can leave one cell's modulus a fifth too high. The moduli are Voigt's averages, an upper bound. Neighbours are counted within 0.4 Å of the sum of their covalent radii but not across four-membered rings, and their means are over the atoms. The mean bond length averages each kind of bond's median. The formation energy is from the elements' crystals and molecules, whose runs had their own cutoff and k-meshes, with no correction. The electrons' responses are plain r²SCAN's. The spectrum is of independent electrons on a finer mesh, with the empty bands raised by HSE06's shift. Tauc's line is fitted where α is 100,000 to 400,000 per cm. The index is at 1550 nm, from that spectrum alone. The index leaves out the defects' absorption, below the Tauc gap or under 0.25 eV in r²SCAN. A nearly gapless cell's index can be a fifth from the others'.", "check_against_measurements": {"summary": "Against measurements on chalcogenide films and glasses, this method's mean error, and its root-mean-square error in a change, were: density 3% low and 4% (32 cases, and 1 with no value); Young's modulus 14% low and 20% (32 cases); index 7% high and 11% (18 cases); dielectric constant κ 4% high and 24% (8 cases, and 2 with no value); Tauc gap 22% low and 29% (27 cases). Over amorphous materials of all sorts, they were 1% high and 2% for 50 bond lengths, and 1% high and 13% for 53 coordination numbers. Between like materials the Tauc gap did no better than predicting no change. There were too few cases to judge dielectric constant κ. No formation energy or thermal conductivity was compared.", "properties": {"density": {"bar": "met", "least_change_taken_as_resolved": "10%"}, "Young's modulus": {"bar": "missed, with an error in a change of 20%, against a bar of 13% and 44% for predicting no change", "least_change_taken_as_resolved": "22%"}, "refractive index": {"bar": "missed, with an error in a change of 11%, against a bar of 3.5% and 22% for predicting no change", "least_change_taken_as_resolved": "13%"}, "mean bond length": {"bar": "missed, with an error in a change of 2.7% among films, against a bar of 2% and 22% for predicting no change", "least_change_taken_as_resolved": "4%"}, "mean coordination number": {"bar": "missed, with an error in a change of 13% (15% among films), against a bar of 10% and 69% for predicting no change", "least_change_taken_as_resolved": "17%"}}, "failed": {"Tauc gap, between like materials": "an error in a change of 29%, against a bar of 9% and 24% for predicting no change"}}, "atoms_in_the_cell": {"Ge": 5, "S": 22, "Sb": 30, "Te": 40}, "density_g_per_cm3": 5.233, "youngs_modulus_gpa": 24.428, "mean_coordination": 2.536, "mean_bond_length_angstrom": 2.705, "formation_energy_ev_per_atom": -0.077, "bulk_modulus_gpa": 17.386, "shear_modulus_gpa": 9.649, "failures": [], "structure_from_the_learned_potential": {"cubic_cell_side_angstrom": 14.478, "positions_angstrom": {"Ge": [[9.445, 10.025, 12.192], [10.957, 5.094, 7.432], [7.817, 4.153, 9.126], [4.562, 1.608, 9.184], [9.988, 4.396, 12.636]], "S": [[3.549, 3.505, 9.813], [6.696, 6.39, 0.599], [12.933, 4.15, 6.964], [8.036, 11.726, 12.6], [7.114, 5.955, 8.011], [5.508, 1.311, 5.037], [10.256, 8.253, 3.796], [10.065, 3.81, 9.053], [10.035, 9.69, 10.06], [4.534, 0.723, 2.016], [8.178, 8.241, 12.637], [13.89, 9.448, 10.034], [7.394, 9.726, 1.497], [12.246, 6.727, 0.958], [1.028, 4.893, 1.531], [11.302, 7.171, 8.124], [4.288, 4.706, 2.998], [9.778, 4.89, 5.599], [9.433, 4.474, 0.356], [3.94, 5.089, 6.7], [0.317, 1.591, 10.117], [13.355, 6.285, 4.239]], "Sb": [[7.628, 0.057, 4.538], [1.727, 9.572, 10.977], [3.538, 0.049, 4.365], [1.153, 2.113, 7.663], [13.29, 13.858, 12.353], [9.807, 2.057, 0.816], [12.466, 0.392, 2.063], [12.611, 8.822, 5.324], [13.759, 3.818, 0.137], [2.143, 10.464, 4.407], [2.558, 5.088, 4.689], [2.505, 2.437, 11.871], [14.063, 11.105, 8.218], [6.255, 4.944, 5.873], [11.229, 5.911, 3.044], [5.074, 7.375, 11.219], [4.295, 8.956, 7.273], [2.806, 3.056, 1.693], [8.793, 8.152, 5.831], [0.771, 11.112, 0.296], [9.062, 11.184, 2.741], [9.364, 13.855, 12.51], [13.376, 3.635, 10.371], [8.677, 7.847, 0.596], [14.35, 7.524, 2.125], [8.223, 0.533, 10.149], [4.953, 8.098, 0.786], [9.667, 7.249, 10.031], [5.758, 11.646, 10.315], [10.563, 2.263, 5.031]], "Te": [[3.454, 11.334, 1.428], [0.312, 12.952, 5.336], [7.619, 12.81, 8.55], [2.848, 7.956, 3.367], [0.843, 8.46, 13.808], [7.522, 4.389, 11.682], [6.562, 9.15, 9.018], [6.95, 12.999, 2.332], [11.536, 6.423, 11.996], [3.74, 13.816, 0.174], [2.71, 7.167, 9.687], [13.495, 0.462, 6.715], [10.936, 0.514, 9.066], [12.693, 3.001, 3.303], [4.488, 3.693, 13.765], [8.278, 2.598, 3.322], [11.818, 12.622, 10.188], [1.715, 2.252, 4.506], [0.666, 4.812, 12.216], [0.07, 5.377, 8.377], [7.574, 0.981, 13.996], [11.566, 11.026, 6.937], [10.935, 13.796, 4.137], [0.571, 13.841, 2.702], [5.042, 0.295, 11.346], [3.047, 0.057, 7.714], [8.354, 10.929, 5.45], [3.336, 6.312, 13.653], [0.683, 1.359, 14.455], [4.687, 9.689, 12.752], [4.726, 11.148, 5.419], [3.186, 11.142, 8.88], [11.962, 12.394, 14.45], [11.556, 9.723, 13.674], [13.356, 10.153, 2.953], [0.901, 9.017, 6.597], [6.676, 2.264, 7.725], [11.396, 2.194, 12.585], [1.325, 12.458, 12.248], [6.246, 7.604, 4.779]]}}, "structure_relaxed_by_dft": {"cubic_cell_side_angstrom": 14.609, "positions_angstrom": {"Ge": [[9.485, 10.1, 12.238], [10.911, 5.23, 7.415], [7.842, 4.279, 9.175], [4.696, 1.645, 9.39], [10.093, 4.312, 12.695]], "S": [[3.64, 3.548, 9.984], [6.948, 6.356, 0.532], [12.879, 4.206, 7.012], [8.071, 11.818, 12.556], [7.151, 6.1, 8.067], [5.59, 1.479, 4.809], [10.065, 8.025, 3.324], [10.074, 3.91, 9.041], [10.191, 9.741, 10.144], [4.458, 0.644, 1.939], [8.261, 8.288, 12.642], [14.018, 9.578, 10.238], [7.507, 9.801, 1.317], [12.322, 6.715, 0.973], [1.087, 5.012, 1.508], [11.296, 7.284, 8.167], [4.241, 5.007, 3.008], [9.743, 5.059, 5.58], [9.66, 4.339, 0.311], [3.904, 5.368, 6.747], [0.39, 1.634, 10.225], [13.346, 6.379, 4.323]], "Sb": [[7.592, 0.083, 4.515], [1.702, 9.6, 11.234], [3.592, 0.123, 4.293], [1.367, 2.228, 7.793], [13.541, 14.015, 12.561], [10.035, 1.904, 0.761], [12.85, 0.315, 2.038], [12.653, 9.068, 5.517], [13.947, 3.969, 0.066], [2.06, 10.555, 4.561], [2.532, 5.373, 4.714], [2.529, 2.453, 11.964], [14.223, 11.302, 8.501], [6.218, 5.118, 5.924], [11.283, 5.826, 3.073], [5.117, 7.356, 11.326], [4.201, 9.167, 7.579], [2.835, 3.191, 1.787], [9.002, 7.984, 5.579], [0.759, 11.121, 0.432], [9.069, 11.31, 2.61], [9.468, 13.914, 12.479], [13.518, 3.667, 10.452], [8.868, 7.901, 0.516], [14.291, 7.591, 2.227], [8.413, 0.527, 10.107], [5.14, 8.008, 0.792], [9.751, 7.309, 10.153], [5.777, 11.762, 10.545], [10.873, 2.008, 4.96]], "Te": [[3.468, 11.237, 1.532], [0.349, 13.136, 5.535], [7.417, 12.989, 8.576], [2.847, 8.174, 3.336], [0.689, 8.541, 14.018], [7.595, 4.403, 11.763], [6.54, 9.269, 9.24], [6.874, 13.099, 2.369], [11.661, 6.325, 12.045], [3.369, 13.85, 0.263], [2.677, 7.24, 9.847], [13.785, 0.629, 6.852], [11.052, 0.302, 9.0], [12.953, 2.884, 3.245], [4.537, 3.667, 13.959], [8.567, 2.543, 3.301], [12.056, 12.728, 10.407], [1.869, 2.394, 4.642], [0.729, 4.901, 12.254], [14.515, 5.4, 8.36], [7.752, 0.942, 14.031], [11.752, 11.216, 7.131], [11.166, 13.892, 4.094], [0.739, 13.804, 2.856], [5.063, 0.35, 11.589], [3.216, 0.113, 7.845], [8.687, 10.863, 5.347], [3.507, 6.247, 13.752], [0.714, 1.484, 0.107], [4.695, 9.61, 12.963], [4.597, 11.31, 5.664], [3.104, 11.32, 9.159], [12.091, 12.535, 14.598], [11.605, 9.926, 13.751], [13.401, 10.279, 3.058], [0.709, 9.078, 6.749], [6.653, 2.402, 7.804], [11.519, 2.111, 12.598], [1.361, 12.526, 12.454], [6.287, 7.787, 4.894]]}}, "run_times": ["melt and quench on a learned NEP in LAMMPS, and an anneal on PET-MAD-S 1.6, 6 runs (97 to 103 atoms): 1,047 to 1,286 s each on 4 vCPUs (AMD EPYC).", "r²SCAN+rVV10 relaxation in VASP, 6 runs (97 to 103 atoms): 857 to 3,002 s each on 16 vCPUs (AMD EPYC, Intel Xeon).", "r²SCAN response to a field in VASP, 3 runs (97 to 103 atoms): 3,262 to 5,813 s each on 16 vCPUs (AMD EPYC, Intel Xeon).", "r²SCAN+rVV10 force constants in VASP, 3 runs (97 to 103 atoms): 706 to 982 s each on 16 vCPUs (AMD EPYC).", "r²SCAN+rVV10 elastic constants in VASP, 6 runs (97 to 103 atoms): 1,009 to 2,433 s each on 16 vCPUs (AMD EPYC, Intel Xeon).", "HSE06 levels in VASP, 4 runs (97 to 103 atoms): 150 to 247 s each on 16 vCPUs (AMD EPYC, Intel Xeon).", "r²SCAN optical spectrum in VASP, 4 runs (97 to 103 atoms): 790 to 1,033 s each on 16 vCPUs (AMD EPYC).", "r²SCAN response to a field in VASP, with no result: 9,114 s on 16 vCPUs (AMD EPYC)."]}